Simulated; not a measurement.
{"formula": "RbKSnO3", "space_group": "C2/c", "property": "band gap", "method": {"name": "HSE06, without phonons or spin–orbit coupling, but for the values that name the coupling", "program": "dft", "known_error": "In our tests on 31 oxides and halides of Zn, Cd, Ga, In, Ge, Sn or Sb, HSE06's gap was nearly always narrower than the measured one, by 0.55 eV on average."}, "notes": ["The change that spin–orbit coupling makes to the gap is from HSE06 made self-consistent with it.", "Coordinates of k are in the reciprocal axes of the conventional cell."], "values": {"band_gap_eV": 3.84, "gap_type": "direct", "valence_top_at": "Γ", "conduction_bottom_at": "Γ", "least_direct_gap_eV": 3.84, "band_gap_with_spin_orbit_eV": 3.84, "least_direct_gap_with_spin_orbit_eV": 3.84}, "structure": {"cell": {"a": 6.322, "b": 12.509, "c": 5.759, "beta": 100.5}, "sites": [["Rb", "4e", 0, 0.2522, 0.25], ["K", "4e", 0, 0.5886, 0.25], ["Sn", "4e", 0, 0.9475, 0.25], ["O", "4e", 0, 0.7923, 0.25], ["O", "8f", 0.1999, 0.035, 0.4946]], "relaxed_in": "r²SCAN", "starting_structure": "a calculated one from the Alexandria database"}, "ground_state": {"method": "r²SCAN", "program": "dft", "energy_above_hull_meV_per_atom": 0, "band_gap_eV": 2.81, "band_gap_with_spin_orbit_eV": 2.82, "magnetic_order": "none"}, "notes_on_the_results": {"notes": ["The valence bands are as high at a point near k = (0, 0.43, 0), to within 0.01 eV."]}, "run_times": {"this_property": ["HSE06 single point with band energies, 2 runs (12 atoms): 5 s (3×3×3 k-mesh, bands at 1 k-point) and 23 s (45 k-points, bands at 6 k-points) on 16 vCPUs.", "HSE06+SOC single point with band energies (12 atoms, 3×3×3 k-mesh, bands at 1 k-point): 2.0 min on 16 vCPUs (Intel Xeon).", "Together these used 40 vCPU-minutes."]}}